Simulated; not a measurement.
{"formula": "K3Tl5Br8", "space_group": "R-3m", "property": "Bader charges", "method": {"name": "r²SCAN+rVV10, with Bader's analysis of the density", "program": "our DFT code", "known_error": "In our tests on over 100 crystals, our DFT code's and VASP's mean charges of an element differed by 0.01 e in the median, and by about 0.3 e at most, in perchlorates, where our DFT code's match a calculation with all the electrons."}, "notes": ["A Bader charge is not an oxidation state: in a salt it's usually smaller, and in an alloy it also counts how the atoms share the space.", "Our own script averages the atoms' charges, and gives any maximum of the density on a bond between two like atoms of a non-metal or metalloid to those atoms.", "The values leave out spin–orbit coupling.", "The remaining notes are on the crystal's structure and ground state.", "Without spin–orbit coupling, the gap in r²SCAN+rVV10 of a halide of Tl or Pb is typically about 10% too narrow.", "With spin–orbit coupling a gap in r²SCAN+rVV10 is usually too narrow, so it needn't be nearer the real one than the gap without."], "structure": {"cell": {"a": 9.285, "c": 22.937}, "sites": [["K", "9d", 0.5, 0, 0.5], ["Tl", "3a", 0, 0, 0], ["Tl", "3b", 0, 0, 0.5], ["Tl", "9e", 0.5, 0, 0], ["Br", "6c", 0, 0, 0.2478], ["Br", "18h", 0.165, 0.835, 0.085]], "relaxed_in": "r²SCAN+rVV10", "starting_structure": "a calculated one from the Alexandria database"}, "values": {"mean_charges_e": {"K": 0.84, "Tl": 0.67, "Br": -0.73}, "mean_basin_volumes_Å3": {"K": 21.8, "Tl": 33.2, "Br": 42.4}}, "ground_state": {"method": "r²SCAN+rVV10", "program": "our DFT code", "energy_above_hull_meV_per_atom": 23, "magnetic_order": "none"}, "run_times": {"this_property": ["Our DFT code, r²SCAN+rVV10 single point with Bader charges (16 atoms, 4×4×4 k-mesh): 37 s on 4 vCPUs (Intel Xeon)."]}}